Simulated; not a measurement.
{"formula": "CaIr2", "space_group": "Fd-3m", "property": "phonon-limited electrical resistivity", "method": {"name": "An attempt at harmonic phonons and their coupling to each spin's electrons by linear response in PBEsol, without spin–orbit coupling", "program": "dft", "known_error": "It leaves out magnons and disorder of the spins, and in our tests it gave 0.24 to 0.79 times the measured resistivities of seven magnets that are ordered at 300 K, and Fe's current a polarisation of 21%, against 77% measured in a film (arXiv:2412.20531)."}, "notes": ["It's in PBEsol since we don't run r²SCAN's linear response on magnets.", "The remaining notes are on the crystal's structure and ground state.", "A real form can lie above another if it is made at high pressure or temperature. DFT can also misrank two forms, as r²SCAN puts rutile above anatase, and hcp Co above bcc."], "caution": "The crystal's structure or ground state is in some doubt; see the notes after the results.", "structure": {"origin_choice": 2, "cell": {"a": 7.53}, "sites": [["Ca", "8a", 0.125, 0.125, 0.125], ["Ir", "16d", 0.5, 0.5, 0.5]], "relaxed_in": "r²SCAN", "starting_structure": "a calculated one from the Materials Project"}, "values": {"resistivity_300K_microohm_cm": null}, "ground_state": {"method": "r²SCAN", "program": "dft", "energy_above_hull_meV_per_atom": 21, "magnetic_order": "ferromagnetic"}, "notes_on_the_results": {"notes": ["No value is given. PBEsol loses its moments, so the response would be of another state than the ground state's. Either state may be the real one.", "The remaining notes are on the crystal's structure and ground state.", "The crystal lies 21 meV per atom above another structure of this formula, one built by analogy with a form of MgIr₂, in space group P6_3/mmc.", "DFT often gives a metal weak moments that the real one lacks, so this one's may not be real.", "Spin–orbit coupling takes the ground state's density of states at the Fermi level from 0.61 to 0.90 per eV per atom. So large a change may come from a sharp peak, and is then unreliable.", "Spin–orbit coupling takes the ground state's largest spin moment from 0.22 to 0.10 μB."]}, "run_times": {"this_property": ["PBEsol single point, 3 runs (6 atoms): from 3 s (5×5×5 k-mesh, spin-polarised) to 10 s (1,024 k-points, spin-polarised) on 4 vCPUs, summing to 20 s.", "PBEsol relaxation (6 atoms, 7×7×7 k-mesh, 4 steps): 7 s on 4 vCPUs (AMD EPYC).", "Together these used 1.8 vCPU-minutes."]}}